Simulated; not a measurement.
{"formula": "Mg3CrAu12", "space_group": "P4/mmm", "property": "Bader charges", "method": {"name": "r²SCAN, with Bader's analysis of the density", "program": "our DFT code", "known_error": "In our tests on over 100 crystals, our DFT code's and VASP's mean charges of an element differed by 0.01 e in the median, and by about 0.3 e at most, in perchlorates, where our DFT code's match a calculation with all the electrons."}, "notes": ["Sites are numbered by element in the order of the structure's list, and are given only where an element's atoms differ by 0.05 e or more.", "A Bader charge is not an oxidation state: in a salt it's usually smaller, and in an alloy it also counts how the atoms share the space.", "Our own script averages the atoms' charges, and gives any maximum of the density on a bond between two like atoms of a non-metal or metalloid to those atoms.", "Electrons between the atoms, as in an electride, count as an atom's unless the density has a maximum there.", "The values leave out spin–orbit coupling.", "The remaining notes are on the crystal's structure and ground state.", "r²SCAN puts the magnetic metals Cr, Fe and Co too low in energy beside many of their compounds, so one that has been made can seem unstable, most of all where that element is among its competing phases.", "r²SCAN can give a metal moments that are too large, or that the real one lacks, and can choose the wrong order."], "caution": "The crystal's structure or ground state is in some doubt; see the notes after the results.", "values": {"mean_charges_e": {"Mg": 1.65, "Cr": 0.99, "Au": -0.49}, "charges_of_unlike_sites_e": {"Au1": -0.55, "Au2": -0.34, "Au3": -0.55, "Au4": -0.54, "Au5": -0.44}, "mean_basin_volumes_Å3": {"Mg": 5.6, "Cr": 11.5, "Au": 20.6}}, "structure": {"cell": {"a": 4.096, "c": 16.447}, "sites": [["Mg", "1a", 0, 0, 0], ["Mg", "2g", 0, 0, 0.2514], ["Cr", "1b", 0, 0, 0.5], ["Au", "1c", 0.5, 0.5, 0], ["Au", "1d", 0.5, 0.5, 0.5], ["Au", "2h", 0.5, 0.5, 0.2505], ["Au", "4i", 0, 0.5, 0.1253], ["Au", "4i", 0, 0.5, 0.3756]], "relaxed_in": "r²SCAN", "starting_structure": "a calculated one from the Alexandria database"}, "ground_state": {"method": "r²SCAN", "program": "our DFT code", "energy_above_hull_meV_per_atom": 27, "magnetic_order": "ferromagnetic", "kind_of_order_is_decided_in_this_method": false}, "notes_on_the_results": {"notes": ["The remaining notes are on the crystal's structure and ground state.", "The magnetic order is undecided, since the lowest states are too close to rank with confidence."]}, "run_times": {"this_property": ["Our DFT code, r²SCAN single point with Bader charges (16 atoms, 784 k-points, spin-polarised): 1.8 min on 16 vCPUs (Intel Xeon)."]}}